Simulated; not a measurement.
{"formula": "Ti4NbBi4", "space_group": "I4/m", "property": "magnetic ground state among collinear orders", "method": {"name": "r²SCAN", "program": "dft", "known_error": "On metals with no moment on V to Ni or in an f shell in our tests, it told rightly whether a magnet has a net moment or is an antiferromagnet in 4 of 7, gave moments to 7 of 18 that have no magnetic order, and made weak magnets' moments several times too large. Its competing phases and elements may have used any of our builds. Put on one zero, their energies agreed within 0.13 meV per atom in nine of ten, but about one magnetic run in fifty ended in another state."}, "notes": ["The moments are spins alone, and a site's is that within a sphere whose radius is about 0.4 of its atom's shortest bond.", "The values with spin–orbit coupling rest on a further run, with no atom moved and the spins started along c. All the others leave it out.", "The polarisation is averaged over about 0.1 eV."], "caution": "Some of these results are doubtful; see the notes after them.", "values": {"magnetic_order": "ferromagnetic", "kind_of_order_is_decided_in_this_method": false, "net_moment_μB_per_formula_unit": 1.84, "magnetisation_T": 0.1, "site_moments_μB": {"Ti": 0.43, "Nb": -0.18}, "spin_polarisation_at_fermi_level_percent": 26, "with_spin_orbit": {"sizes_of_spin_moments_μB": {"Ti": 0.45, "Nb": 0.21}, "net_spin_moment_μB_per_formula_unit": 1.89}, "without_it_on_the_same_k_points": {"sizes_of_spin_moments_μB": {"Ti": 0.43, "Nb": 0.21}, "net_spin_moment_μB_per_formula_unit": 1.77}, "list_of_orders": [{"order": "parallel spins", "energy_meV_per_magnetic_atom": 0}, {"order": "spins opposed in all of the Ti–Ti pairs at 3.20 Å and all at 3.69 Å (no moment on Nb)", "energy_meV_per_magnetic_atom": 0.7}, {"order": "spins opposed in none of the Ti–Ti pairs at 3.20 Å and all at 3.69 Å (no moment on Nb)", "energy_meV_per_magnetic_atom": 1.4}]}, "structure": {"cell": {"a": 10.678, "c": 3.69}, "sites": [["Ti", "8h", 0.3189, 0.3899, 0], ["Nb", "2a", 0, 0, 0], ["Bi", "8h", 0.0668, 0.2856, 0]], "relaxed_in": "r²SCAN", "starting_structure": "a calculated one, made by putting other elements into a structure from the Materials Project or the Crystallography Open Database and relaxing it with the learned potential PET-OMat"}, "ground_state": {"method": "r²SCAN", "program": "dft", "energy_above_hull_meV_per_atom": 0}, "notes_on_the_results": {"notes": ["By their coarse meshes of k-points, the list's energies can be several meV off.", "The magnetic order is undecided, since the lowest states are too close to rank with confidence. One of them has opposed spins and no net moment, and the values are for another. DFT often gives a metal weak moments that the real one lacks, so this one's may not be real.", "This is the lowest state found from 13 collinear starts. The list's distances and energies, per Ti, are from rougher runs with fewer k-points, on the structure relaxed from parallel spins. With the full k-points, and relaxed only where that promised a gain, the best other state lies 3.1 meV per Ti higher. The list leaves out further states, from +2.8 up."]}}